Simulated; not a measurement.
{"formula": "Mg6Ni7Al16", "space_group": "Fm-3m", "property": "electric field gradients and quadrupole couplings", "method": {"name": "r²SCAN", "program": "our DFT code", "known_error": "In our tests on 74 crystals, 83 quadrupole couplings of various elements lay typically 10% from the measured ones, and within 25% four times in five, though small ones can be far off."}, "notes": ["The gradients are for atoms at rest. Vzz is the tensor's principal value of largest size. A coupling is the size of eQVzz/h, for the isotope's tabulated quadrupole moment Q (Stone, IAEA, INDC(NDS)-0833, 2021). A site's number counts its element's sites in the structure's order."], "caution": "Some of these results are doubtful; see the notes after them.", "values": {"sites": {"Mg": {"Vzz_1e21_V_per_m2": 1.19, "asymmetry": 0.0, "isotope": "25Mg", "quadrupole_coupling_size_MHz": 5.74, "highest_NQR_line_MHz": 1.72}, "Ni1": {"Vzz_1e21_V_per_m2": 0.0}, "Ni2": {"Vzz_1e21_V_per_m2": -1.4, "asymmetry": 0.29, "isotope": "61Ni", "quadrupole_coupling_size_MHz": 5.47, "highest_NQR_line_MHz": 2.77}, "Al1": {"Vzz_1e21_V_per_m2": -0.91, "asymmetry": 0.0, "Vzz_axis": "along ⟨111⟩ (towards a neighbouring Ni)", "isotope": "27Al", "quadrupole_coupling_size_MHz": 3.22, "highest_NQR_line_MHz": 0.967}, "Al2": {"Vzz_1e21_V_per_m2": 1.74, "asymmetry": 0.0, "Vzz_axis": "along ⟨111⟩", "isotope": "27Al", "quadrupole_coupling_size_MHz": 6.18, "highest_NQR_line_MHz": 1.86}}}, "structure": {"cell": {"a": 11.96}, "sites": [["Mg", "24e", 0.3062, 0, 0], ["Ni", "4a", 0, 0, 0], ["Ni", "24d", 0, 0.25, 0.25], ["Al", "32f", 0.1177, 0.1177, 0.1177], ["Al", "32f", 0.3318, 0.3318, 0.3318]], "relaxed_in": "r²SCAN", "starting_structure": "a guess, made by putting other elements into another crystal's structure, and relaxing or resizing it with learned potentials"}, "ground_state": {"method": "r²SCAN", "program": "our DFT code", "energy_above_hull_meV_per_atom": 0, "magnetic_order": "none"}, "notes_on_the_results": {"notes": ["By Löwdin's projections, Al1's p orbital along the axis of Vzz holds 0.79 electrons, and the two across it 0.86 each on average; Al2's p orbital along the axis of Vzz holds 0.92 electrons, and the two across it 0.89 each on average. These counts move charge from anions to cations, so they compare only between sites with like neighbours, and to about 0.03 electron. In our tests an imbalance of under 0.2 electron followed the gradient poorly.", "The gradient at Ni2 is less sure than the known error says. In our repeats of gradients over 0.3 × 10²¹ V/m² that passed our other checks, our DFT code's and VASP's sizes differed by over a quarter at 17 of 48 sites of Ni and 12 of 44 of Ir, against 4% of all others.", "At Mg and Ni2, a coarser mesh of k-points may change the gradient by up to a quarter, or by 0.04 × 10²¹ V/m² where it is small."]}, "run_times": {"this_property": ["Our DFT code, r²SCAN single point with electric field gradients (29 atoms, 6×6×6 k-mesh): 9 s on 16 vCPUs (AMD EPYC).", "Our DFT code, r²SCAN single point with electric field gradients (29 atoms, 5×5×5 k-mesh): 17 s on 4 vCPUs (AMD EPYC).", "Our DFT code, r²SCAN single point (29 atoms, 6×6×6 k-mesh): 14 s on 16 vCPUs (AMD EPYC).", "Together these used 7.3 vCPU-minutes."]}}